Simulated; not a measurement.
{"formula": "BaRhInSn", "space_group": "R3m", "property": "Mössbauer parameters", "of": {"nucleus": "119Sn"}, "method": {"name": "r²SCAN", "program": "dft", "known_error": "In our tests its isomer shifts missed 27 measured ones by 0.12 mm/s on average, and its splittings were typically a quarter off, and too large for tin(II)."}, "notes": ["The parameters are for atoms at rest. Velocities are for the γ ray of 23.87 keV. The splitting has the sign of eQVzz, for the excited level's tabulated quadrupole moment Q of −132 mb (Stone, IAEA, INDC(NDS)-0833, 2021).", "The isomer shift is against CaSnO₃ or SnO₂, from the density at the nucleus by a straight line that is fitted to the measured shifts of 27 sites. How well it ranks similar crystals hasn't been tested.", "Spin–orbit coupling is left out, which can move the gradients at and beside In and Sn. In our tests it moved some heavy elements' by next to nothing, and Bi's in Bi₂Se₃ by over half."], "structure": {"cell": {"a": 4.621, "c": 18.451}, "sites": [["Ba", "3a", 0, 0, 0], ["Rh", "3a", 0, 0, 0.1777], ["In", "3a", 0, 0, 0.7965], ["Sn", "3a", 0, 0, 0.5419]], "relaxed_in": "r²SCAN", "starting_structure": "a calculated one from the Alexandria database"}, "values": {"sites": {"Sn": {"isomer_shift_mm_per_s": 1.89, "quadrupole_splitting_mm_per_s": -1.18, "Vzz_1e21_V_per_m2": 14.2, "asymmetry": 0, "Vzz_axis": "along c"}}}, "ground_state": {"method": "r²SCAN", "program": "dft", "energy_above_hull_meV_per_atom": 125, "magnetic_order": "none"}, "notes_on_the_results": {"notes": ["By Löwdin's projections, Sn's valence shell holds 1.31 s and 2.68 p electrons, of which the p orbital along the axis of Vzz holds 0.85 electrons, and the two across it 0.92 each on average. These counts move charge from anions to cations, so they compare only between sites with like neighbours, and to about 0.03 electron. In our tests an imbalance of under 0.2 electron followed the gradient poorly. In a few test crystals an s electron was worth about +3.6 mm/s of shift, and a p electron −0.4."]}, "run_times": {"this_property": ["r²SCAN single point with electric field gradients, 2 runs (4 atoms): 12 s (4,000 k-points) and 17 s (8,640 k-points) on 16 vCPUs (AMD EPYC).", "r²SCAN single point (4 atoms, 2,048 k-points): 48 s on 4 vCPUs (Intel Xeon).", "Together these used 11 vCPU-minutes."]}}